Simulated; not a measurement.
{"formula": "GdI2Cl", "space_group": "C2/m", "property": "relaxed structure and formation energy", "method": {"name": "r²SCAN+rVV10", "program": "our DFT code", "known_error": "On layered crystals in our tests, it missed measured formation enthalpies by 0.08 eV per atom and volumes by 1.9% on average. Its competing phases and elements may have used any of our builds. Put on one zero, their energies agreed within 0.13 meV per atom in nine of ten, but about one magnetic run in fifty ended in another state."}, "notes": ["The values with spin–orbit coupling rest on a further run, with no atom moved and the spins started along c. All the others leave it out. In our tests on six compounds, our DFT code and VASP differed by 0.01 eV per atom on average in the coupling's effect on the formation energy.", "The hull is built from a list of measured and predicted phases of these elements, in the same method. Most of those were relaxed by a learned potential and then loosely by DFT, which in a few left the potential's cell as it was.", "Our list of phases has no other structure of this formula, so none was compared.", "The gap of a halide in r²SCAN+rVV10 is typically 25 to 35% too narrow, by our tests.", "With spin–orbit coupling a gap in r²SCAN+rVV10 is usually too narrow, so it needn't be nearer the real one than the gap without.", "r²SCAN+rVV10 can choose the wrong magnetic order, or give one to a crystal that really has none."], "structure": {"cell": {"a": 7.574, "b": 12.484, "c": 7.29, "beta": 108.85}, "sites": [["Gd", "4g", 0, 0.1612, 0], ["I", "8j", 0.2492, 0.168, 0.745], ["Cl", "4i", 0.1926, 0, 0.2158]], "relaxed_in": "r²SCAN+rVV10", "before_relaxation": {"source": "a calculated one, made by putting other elements into a structure from the Materials Project or the Crystallography Open Database and relaxing it with the learned potential PET-OMat", "space_group": "C2/m", "cell": {"a": 7.936, "b": 12.68, "c": 8.138, "beta": 107.88}, "sites": [["Gd", "4g", 0, 0.1625, 0], ["I", "8j", 0.2387, 0.1798, 0.7658], ["Cl", "4i", 0.1729, 0, 0.1917]]}}, "values": {"formation_energy_eV_per_atom": -1.922, "energy_above_hull_meV_per_atom": 38, "cohesive_energy_eV_per_atom": 4.05, "band_gap_eV": 2.55, "gap_is_direct": false, "least_direct_gap_eV": 2.56, "density_g_per_cm3": 4.55, "volume_Å3_per_atom": 40.77, "magnetic_order": "antiferromagnetic", "kind_of_order_is_decided_in_this_method": true, "net_moment_μB_per_formula_unit": 0.0, "formation_energy_with_spin_orbit_eV_per_atom": -1.91, "band_gap_with_spin_orbit_eV": 2.25, "dimensions_of_bonding": 2, "is_polar": false, "nearest_neighbours_Å": {"Gd–Cl": 2.68, "Gd–I": 3.05}, "neighbours": {"Gd": "2 Cl at 2.68 Å (83° apart) and 4 I at 3.05 Å [GdCl₂I₄ octahedron, angles 83 to 93°]", "I": "2 Gd at 3.05 Å (92° apart)", "Cl": "2 Gd at 2.68 Å (97° apart)"}, "lowest_mixture_of_other_formulas": [{"formula": "GdI3", "space_group": "R-3", "share_of_atoms": 0.667, "formation_energy_eV_per_atom": -1.594, "structure_is_by_analogy": true}, {"formula": "GdCl3", "space_group": "P6_3/m", "share_of_atoms": 0.333, "formation_energy_eV_per_atom": -2.69, "structure_is_from": "the Materials Project"}], "energy_above_that_mixture_meV_per_atom": 38}, "notes_on_the_results": {"notes": ["DFT reaches this structure both by itself and after a learned potential has taken the relaxation's first steps. No distortion of lower symmetry was looked for, except any that an order of spins or orbitals brings, so the crystal may be unstable against one.", "Through its 4 I and 2 Cl, Gd shares edges with 3 Gd.", "The strongest bonds, judged by their lengths, form layers, and the shortest contact between those is I–I at 4.12 Å.", "The formation energy is relative to ferromagnetic hcp Gd, solid I₂ and Cl₂ molecules.", "The band gap is indirect, from the zone-boundary point k = (0, 1, 0) to the zone-boundary point k = (0, 1, 0.5). The least direct gap lies at the zone-boundary point k = (0, 1, 0). Here k is in the reciprocal axes of the conventional cell."]}, "run_times": {"relaxation_and_ground_state": ["Our DFT code, r²SCAN+rVV10 single point, 10 runs (spin-polarised): from 14 s (8 atoms, 40 k-points, light settings) to 28 s (8 atoms, 30 k-points, light settings) on 4 vCPUs (Intel Xeon), summing to 3.3 min.", "Our DFT code, r²SCAN+rVV10 single point, 15 runs (spin-polarised, light settings): from 6 s (16 atoms, 20 k-points) to 26 s (16 atoms, 48 k-points) on 16 vCPUs, summing to 2.9 min.", "Our DFT code, r²SCAN+rVV10 relaxation, 6 runs (8 atoms, spin-polarised): from 5 s (30 k-points, 2 steps) to 31 s (5×5×5 k-mesh, 4 steps) on 16 vCPUs, summing to 87 s.", "Our DFT code, r²SCAN+rVV10 single point with band energies, 2 runs (8 atoms, 5×5×5 k-mesh, spin-polarised): 13 s (bands at 27 k-points) and 20 s (bands at 78 k-points) on 16 vCPUs (AMD EPYC).", "Our DFT code, r²SCAN+rVV10 single point with band energies (8 atoms, 3×3×3 k-mesh, bands at 11 k-points, spin-polarised): 35 s on 4 vCPUs (Intel Xeon).", "Our DFT code, r²SCAN+rVV10+SOC single point with band energies, 2 runs (8 atoms, 3×3×3 k-mesh): 28 s (bands at 11 k-points) and 36 s (with a search for the band edges over many further k-points) on 16 vCPUs (Intel Xeon).", "Together these used 1.8 vCPU-hours."]}}